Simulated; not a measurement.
{"formula": "Cs2NaScF6", "space_group": "Fm-3m", "property": "point defect", "of": {"defect": "Zr on Sc's site"}, "method": {"name": "r²SCAN supercell at one k-point, searched from several starting structures in PBEsol, corrected for its size, and set against HSE06's band edges", "program": "VASP 6.6.1, with our DFT code for the band edges and the permittivity, and pydefect 0.10.1 for the correction"}, "notes": ["Charges from +1 to −1 were calculated, in a supercell of 60 atoms whose images lie 10.8 Å apart. There, at one mean-value k-point, away from Γ, VASP relaxed eleven defect structures with PBEsol, and then, with r²SCAN, the best at each charge that the defect held. A relaxation stops, often at its first step in the second functional, once it is predicted to gain under 4 meV more in the first or 8 meV in the second, and that gain is counted. One that runs out of steps may have up to 50 meV left. The size correction (after Kumagai and Oba) uses a static permittivity of 7.0.", "Each charge's spin was chosen at a k-point that splits degenerate levels, and in PBEsol unless another came close there, so a higher one may be the true one. Only the nearest neighbours are listed, so longer bonds may be left out.", "The remaining notes are on the crystal's structure and ground state.", "The gap of a halide in r²SCAN is typically 25 to 35% too narrow, by our tests."], "caution": "Some of these results are doubtful; see the notes after them.", "values": {"stable_charges": null, "transition_levels": null, "formation_energy_with_fermi_level_at_valence_band_top_eV": null, "formation_energy_with_fermi_level_in_mid_gap_eV": null}, "structure": {"cell": {"a": 8.823}, "sites": [["Cs", "8c", 0.25, 0.25, 0.25], ["Na", "4a", 0, 0, 0], ["Sc", "4b", 0.5, 0.5, 0.5], ["F", "24e", 0.2697, 0, 0]], "relaxed_in": "r²SCAN", "starting_structure": "a calculated one from the Materials Project"}, "ground_state": {"method": "r²SCAN", "program": "our DFT code", "energy_above_hull_meV_per_atom": 0, "magnetic_order": "none"}, "notes_on_the_results": {"notes": ["The band edges are HSE06's, by our DFT code, 9.4 eV apart. Aligned by the mean electrostatic potential, HSE06's valence-band top lies 1.02 eV below r²SCAN's, and its conduction-band bottom 0.71 eV above r²SCAN's, whose gap is 7.72 eV with the supercell's settings. Unless it is said below, a deep level stays put while those edges move, so its depth changes by that edge's shift.", "The defect's levels aren't settled, since at a charge of −1 a run didn't finish or didn't settle.", "The study goes on without counting those runs of the defect, so none of the numbers below is settled. As the Fermi level rises through the gap, the defect's charge goes from +1 to 0, then −1. (+1/0) lies 7.33 eV above the valence-band top and 2.12 eV below the conduction-band bottom. (0/−1) lies 9.36 eV above the valence-band top and 0.08 eV below the conduction-band bottom. A missing state could only deepen the donor level.", "At a charge of +1, it has 6 F at 2.02 Å, where Sc had 6 F at 2.03 Å. At a charge of 0, with one unpaired electron and 91% of the atoms' spin on one Zr, it has 6 F at 2.12 Å, where Sc had 6 F at 2.03 Å. At a charge of −1, it has 6 F at 2.16 Å, where Sc had 6 F at 2.03 Å.", "Formation energy, not settled: −2.07 eV with the Fermi level in mid-gap (−6.79 eV at the valence-band top and 0.46 eV at the conduction-band bottom), under the conditions of growth that favour the defect most, with chemical potentials, counted from the elements at 0 K, of 0.00 eV for Zr and −2.16 eV for Sc, in equilibrium with elemental Zr, solid NaF from the Materials Project, solid CsF from the Materials Project and solid Cs₂ZrF₆ from the Materials Project. Where the energy is below zero, the defect would form until it had moved the Fermi level.", "At a charge of 0 the defect can capture a hole from the valence-band top, which frees 7.33 eV. Its luminescence isn't settled, since its levels aren't, so these numbers are only for information. The atoms then move, by 4.2 amu^½ Å in mass-weighted distance, and give 1.64 eV to phonons, so the emission peaks at 5.68 eV. Of that relaxation, 0.60 eV is the correction for the cell's size, mostly for the ions' polarisation beyond it. The motion and its forces are only those within the cell. By the forces that set off that motion, the phonons' mean energy is 51 meV, and so the Huang–Rhys factor is 32. That makes the band 0.68 eV wide at half its height in the cold, and 0.78 eV at 300 K. The two states' parabolas cross 4.9 eV up, which is the classical barrier to capture without light. Any error in HSE06's gap passes into these energies.", "At a charge of −1 at least one starting structure didn't settle, or rearranged the whole cell, and is left out. Where Zr has a partly filled d or f shell, its levels are less sure, since r²SCAN misplaces such a shell. (0/−1) lies inside r²SCAN's own conduction band, and is in the gap only if it really stays put while that edge moves to HSE06's."], "on_the_method": {"known_error": "Twenty donors' levels were 0.15 eV from measured ones on average, but the seven deeper than 0.1 eV were 0.4 off and the worst 1.4; formation energies were 0.5 eV off for Schottky and Frenkel pairs, nearly all in halides, and a like calculation of neutral oxygen vacancies was 0.8 eV off."}}, "run_times": {"this_property": ["Our DFT code, r²SCAN single point (10 atoms, 4×4×4 k-mesh): 4 s on 4 vCPUs (AMD EPYC).", "Our DFT code, HSE06 single point with band energies (10 atoms, 3×3×3 k-mesh, bands at 3 k-points): 15 s on 16 vCPUs (AMD EPYC).", "Our DFT code, r²SCAN single point with band energies (10 atoms, 5×5×5 k-mesh, bands at 4 k-points): 4 s on 4 vCPUs (AMD EPYC).", "Our DFT code, r²SCAN DFPT Γ-point phonons, permittivity and Born charges with their ground state (10 atoms, 4×4×4 k-mesh, further k-points of its own for the field's response): 33 s on 4 vCPUs (AMD EPYC).", "pydefect, finite-size charge corrections, 10 runs: 1 to 3 s each on 4 vCPUs, summing to 19 s.", "Its runs, timed or not, include those on the perfect crystal, and any on an element, but not those behind its hull of competing phases."]}}